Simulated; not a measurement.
{"formula": "CsMnAs", "space_group": "P4/nmm", "property": "effective masses", "method": {"name": "r²SCAN+rVV10 without spin–orbit coupling or phonons, as the bare bands' conductivity masses, averaged over each edge's carriers at 300 K", "program": "The DFT code and BoltzTraP2 26.3.1", "known_error": "We have no test on magnets, whose masses depend strongly on the functional."}, "notes": ["A carrier's mass is the harmonic mean over directions.", "The distance to the next band is the least at one k-point, among the states within 0.1 eV of the edge.", "Spin–orbit coupling splits a degenerate valence top, and can make the holes' density-of-states mass lighter.", "The moments are held in their order, which a real crystal may have lost at 300 K. Another order, even of nearly the same energy, can halve or double a heavy mass.", "Values are capped at 50 mₑ. A heavier mass is only rough, and the interpolation's noise can make it far too light.", "The remaining notes are on the crystal's structure and ground state.", "Without a U, the gap in r²SCAN+rVV10 of a compound with moments on an open d shell can be several times too narrow.", "r²SCAN+rVV10 can choose the wrong magnetic order, or give one to a crystal that really has none."], "caution": "The crystal's structure or ground state is in some doubt; see the notes after the results.", "values": {"electron_mass_mₑ": 0.61, "electron_masses_by_direction_mₑ": {"in the ab plane": 0.49, "along c": 1.2}, "electron_density_of_states_mass_mₑ": 0.64, "effective_density_of_conduction_states_at_300_K_per_cm3": 1.3e+19, "distance_to_the_next_conduction_band_of_its_spin_eV": 0.0, "hole_mass_mₑ": 0.9, "hole_masses_by_direction_mₑ": {"in the ab plane": 0.6, "along c": "over 50"}, "hole_density_of_states_mass_mₑ": 3.5, "effective_density_of_valence_states_at_300_K_per_cm3": 1.6e+20, "distance_to_the_next_valence_band_of_its_spin_eV": 0.0}, "structure": {"origin_choice": 2, "cell": {"a": 4.389, "c": 8.779}, "sites": [["Cs", "2c", 0.25, 0.25, 0.3537], ["Mn", "2a", 0.75, 0.25, 0], ["As", "2c", 0.25, 0.25, 0.8413]], "relaxed_in": "r²SCAN+rVV10", "starting_structure": "a calculated one from the Materials Project"}, "ground_state": {"method": "r²SCAN+rVV10", "program": "dft", "energy_above_hull_meV_per_atom": 0, "magnetic_order": "antiferromagnetic"}, "notes_on_the_results": {"notes": ["Holes: 0.60 mₑ in the ab plane and over 70 along c, with a harmonic mean of 0.90. Their density-of-states mass, with all bands and valleys, is 3.48 mₑ. Two bands of one spin meet at the edge.", "The magnetic cell is twice as large as the crystal's primitive cell. That folds the bands, so the next band can be the same one, brought from another wavevector.", "The remaining notes are on the crystal's structure and ground state.", "The crystal's relaxation moved far from the starting structure."]}, "run_times": {"this_property": ["r²SCAN+rVV10 single point with band energies, 7 runs (12 atoms, 144 k-points, spin-polarised): from 8 s (bands at 1 k-point) to 51 s (bands at 320 k-points) on 16 vCPUs (AMD EPYC), summing to 3.6 min.", "BoltzTraP2, band interpolation and Boltzmann transport (12 atoms, 16 bands, 539 irreducible k-points): 15 s on 4 vCPUs (AMD EPYC).", "Together these used 59 vCPU-minutes."]}}